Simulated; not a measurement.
{"formula": "Tl3ICl2", "space_group": "Immm", "property": "Bader charges", "method": {"name": "r²SCAN+rVV10, with Bader's analysis of the density", "program": "our DFT code", "known_error": "In our tests on over 100 crystals, our DFT code's and VASP's mean charges of an element differed by 0.01 e in the median, and by about 0.3 e at most, in perchlorates, where our DFT code's match a calculation with all the electrons."}, "notes": ["A Bader charge is not an oxidation state: in a salt it's usually smaller, and in an alloy it also counts how the atoms share the space.", "Our own script averages the atoms' charges, and gives any maximum of the density on a bond between two like atoms of a non-metal or metalloid to those atoms.", "The values leave out spin–orbit coupling.", "The remaining notes are on the crystal's structure and ground state.", "Without spin–orbit coupling, the gap in r²SCAN+rVV10 of a halide of Tl or Pb is typically about 10% too narrow.", "With spin–orbit coupling a gap in r²SCAN+rVV10 is usually too narrow, so it needn't be nearer the real one than the gap without."], "structure": {"cell": {"a": 4.66, "b": 6.638, "c": 13.762}, "sites": [["Tl", "2a", 0, 0, 0], ["Tl", "4i", 0, 0, 0.3137], ["I", "2d", 0.5, 0, 0.5], ["Cl", "4j", 0.5, 0, 0.1609]], "relaxed_in": "r²SCAN+rVV10", "starting_structure": "a calculated one from the Alexandria database"}, "values": {"mean_charges_e": {"Tl": 0.68, "I": -0.57, "Cl": -0.73}, "mean_basin_volumes_Å3": {"Tl": 32.8, "I": 48.0, "Cl": 33.3}}, "ground_state": {"method": "r²SCAN+rVV10", "program": "our DFT code", "energy_above_hull_meV_per_atom": 52, "magnetic_order": "none"}, "run_times": {"this_property": ["Our DFT code, r²SCAN+rVV10 single point with Bader charges (6 atoms, 200 k-points): 19 s on 4 vCPUs (Intel Xeon)."]}}